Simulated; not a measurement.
{"reaction": "TeH(NHMe) → TeH + NHMe", "what": "Loss of NHMe from hydrido(methylamido)tellurium as a radical, in the gas", "ligands": {"NHMe": "methylamido"}, "about": "Each species is calculated as one uncharged molecule in vacuum, in its lowest form found, whatever its form in a real solid, liquid or vapour. Molecules are chosen to fill series, and some have never been made.", "series": ["Loss of NHMe from MH(NHMe) as a radical, in the gas", "Loss of X from TeHX as a radical, in the gas", "Loss of NHMe from Te(NHMe)Z as a radical, in the gas"], "method": {"program": "The DFT code, in Gaussian basis sets, with all electrons and scalar relativity (X2C).", "structures": "Shapes, conformers and spins were searched with the learned potential OrbMol-v2. The lowest few of each spin were then relaxed in PBE0-D3(BJ), which also gave the harmonic vibrations. That used x2c-TZVPPall on C and H, and the energies' basis on other atoms.", "energies": "Single points on those structures, each with a search for lower electronic states, in x2c-TZVPPall (quadruple zeta from K on) with added diffuse functions, and with no counterpoise correction. Open shells are unrestricted, and so is a singlet where that lowers it. Each species has the spin that is lowest in ωB97M-V, which is the main method. ωB97M(2) is a double hybrid.", "CCSD(T)": "On restricted Hartree–Fock orbitals, in x2c-TZVPPall, plus MP2's change on going to x2c-QZVPPall with added diffuse functions. Hf to Hg instead have cc-pwCVTZ-PP and cc-pwCVQZ-PP, with core potentials. The valence is correlated, with any shells just under it, and the rest is frozen. It isn't extrapolated to a complete basis.", "thermal_terms": "An ideal gas at 1 bar, of rigid rotors with PBE0-D3(BJ)'s unscaled harmonic vibrations. The entropy of modes under about 100 cm⁻¹ is damped by Grimme's formula. Only one conformer counts, so entropies and free energies of floppy molecules are rough. All the methods share these terms, and the spin–orbit shift.", "charges_and_bond_orders": "Intrinsic charges and spin populations come from the DFT code's own form of intrinsic atomic orbitals, and bond orders are Wiberg–Mayer indices in similar orbitals.", "spin_orbit_coupling": "Its shift is that of self-consistent two-component PBE0, in a triple-zeta basis with spin–orbit core potentials on heavy atoms. A light degenerate radical has its first-order lowering instead, and a free F, Cl or Br atom has its hydride's shift plus that lowering (an atom's from the DFT code's built-in PBE atom)."}, "check_against_measurements": "This reaction counts as unchecked, as the check had too few cases like it. On 36 measured main-group bond enthalpies (nearly all to H, halogens or alkyls, and none of them to Ga or In), ωB97M-V is off by a mean of 10 kJ/mol (3.1%), and passes the marks that were set beforehand.", "check_of_the_search": "Of 139 random reactions that were searched again, with 2.5 times the effort and other random starts, 0 of 263 species and 2 of 32 saddles came out over 4 kJ/mol lower. The largest fall in a barrier was 41 kJ/mol (13%). The reaction enthalpies moved by a mean of 0.1 kJ/mol (0.04%). That leaves out 1 whose repeat hadn't ended.", "doubts": ["TeH has a degenerate ground state, whose spin–orbit lowering (about 22 kJ/mol to first order) is treated only roughly, and may be missed in part or wholly. Every method shares that error."], "products_less_reactants": {"enthalpy_at_298_K_kJ_per_mol": {"ωB97M-V": 183.8, "PBE0-D3(BJ)": 182.8, "r²SCAN-D4": 169.6, "ωB97M(2)": 195.2, "CCSD(T)": 190.2}, "agreement": "The 5 values agree on its sign. They span 26 kJ/mol, or 14% of ωB97M-V's.", "its_parts_kJ_per_mol": {"ωB97M-V electronic energy": 221.2, "spin–orbit shift": -24.3, "PBE0-D3(BJ) zero-point energy": -18.1, "heating to 298 K": 5.0}, "PBE0-D3(BJ)_entropy_at_298_K_J_per_mol_K": 149, "ωB97M-V_Gibbs_energy_at_1_bar_kJ_per_mol": {"298 K": 139, "500 K": 109, "700 K": 80}, "D3(BJ)_dispersion's_part_of_PBE0's_value_kJ_per_mol": 7.5}, "the_broken_bond_in_PBE0-D3(BJ)": {"ligand": "NHMe", "distances_Å": {"Te–N": 2.013}, "bond_order": 0.94, "relaxed_force_constant_N_per_m": 252, "ligand's_intrinsic_charge_e": -0.26, "ligand's_Bader_charge_e": -0.41, "electronic_energy_to_part_the_unrelaxed_fragments_kJ_per_mol": 224, "their_relaxation_afterwards_kJ_per_mol": {"the rest": 0, "the ligand": -4}}, "ceilings_on_the_rate": {"method": "A rough ceiling, as no path was searched: the equilibrium constant, times the rate at which the two products would rejoin if every collision of hard spheres 5 Å across did so, and at most kT/h. A barrier to rejoining, a change of spin or the need to line up makes the real rate lower, perhaps by powers of ten. It's the forward rate alone, in the high-pressure limit, so a small molecule at a reactor's pressure can be far slower, and a surface far faster. The rates aren't checked against measurements, and an error of 10 kJ/mol changes one 8-fold at 300 °C. The methods share their entropies, whose error can be tenfold too, and isn't in the spread.", "200 °C": {"log10_of_the_rate_per_s": {"ωB97M-V": -2.6, "PBE0-D3(BJ)": -2.5, "r²SCAN-D4": -1.0, "ωB97M(2)": -3.9, "CCSD(T)": -3.3}, "spread_across_methods_in_powers_of_ten": 2.8, "in_ωB97M-V": {"set_by": "the products' parting", "ΔH_kJ_per_mol": 184, "log10_of_the_prefactor_of_exp(−ΔH/RT)_per_s": 17.7}}, "300 °C": {"log10_of_the_rate_per_s": {"ωB97M-V": 0.9, "PBE0-D3(BJ)": 1.0, "r²SCAN-D4": 2.2, "ωB97M(2)": -0.2, "CCSD(T)": 0.3}, "spread_across_methods_in_powers_of_ten": 2.3, "in_ωB97M-V": {"set_by": "the products' parting", "ΔH_kJ_per_mol": 183, "log10_of_the_prefactor_of_exp(−ΔH/RT)_per_s": 17.6}}, "400 °C": {"log10_of_the_rate_per_s": {"ωB97M-V": 3.3, "PBE0-D3(BJ)": 3.4, "r²SCAN-D4": 4.4, "ωB97M(2)": 2.4, "CCSD(T)": 2.8}, "spread_across_methods_in_powers_of_ten": 2.0, "in_ωB97M-V": {"set_by": "the products' parting", "ΔH_kJ_per_mol": 183, "log10_of_the_prefactor_of_exp(−ΔH/RT)_per_s": 17.5}}}, "species": [{"species": "TeH(NHMe)", "name": "hydrido(methylamido)tellurium", "formula": "CH5NTe", "spin": "singlet", "starts_relaxed": {"by the learned potential": 24, "by DFT, until clearly higher": 3}, "in_PBE0-D3(BJ)": {"bonds_to_the_centre": [{"ligand": "H", "count": 1, "distances_Å": {"Te–H": 1.677}, "bond_order": 0.94, "relaxed_force_constant_N_per_m": 247, "ligand's_intrinsic_charge_e": -0.06}, {"ligand": "NHMe", "count": 1, "distances_Å": {"Te–N": 2.013}, "bond_order": 0.94, "relaxed_force_constant_N_per_m": 252, "ligand's_intrinsic_charge_e": -0.26}], "angles_degrees": {"H–Te–N": [98]}, "centre's_charge_e": {"intrinsic": 0.32, "Bader": 0.66}, "dipole_moment_D": 1.22, "highest_filled_level_eV": -6.28, "orbital_gap_eV": 5.21, "zero_point_energy_kJ_per_mol": 159.5, "entropy_at_298_K_J_per_mol_K": 309, "strongest_harmonic_infrared_bands_[cm⁻¹,km/mol]": [[511, 51], [744, 53], [2054, 93], [2996, 66], [3071, 30]], "atoms_Å": "Te 0.000 0.000 0.000; H -1.432 0.666 0.562; C -1.698 -1.142 -2.154; N -0.546 -0.293 -1.915; H -1.819 -1.284 -3.232; H -1.525 -2.120 -1.703; H -2.641 -0.748 -1.752; H -0.639 0.599 -2.380"}}, {"species": "TeH", "name": "tellurium monohydride", "formula": "HTe", "spin": "doublet", "⟨S²⟩_in_ωB97M-V": 0.753, "starts_relaxed": {"by the learned potential": 8, "by DFT, until clearly higher": 1}, "in_PBE0-D3(BJ)": {"bonds_to_the_centre": [{"ligand": "H", "count": 1, "distances_Å": {"Te–H": 1.659}, "bond_order": 1.0, "relaxed_force_constant_N_per_m": 273, "ligand's_intrinsic_charge_e": 0.0}], "centre's_charge_e": {"intrinsic": 0.0, "Bader": 0.21}, "centre's_intrinsic_spin_population": 1.03, "dipole_moment_D": 0.15, "highest_filled_level_eV": -6.45, "orbital_gap_eV": 2.22, "zero_point_energy_kJ_per_mol": 12.9, "entropy_at_298_K_J_per_mol_K": 213, "strongest_harmonic_infrared_bands_[cm⁻¹,km/mol]": [[2153, 36]], "atoms_Å": "Te 0.000 0.000 0.000; H -0.089 0.366 1.616"}}, {"species": "NHMe", "name": "methylaminyl radical", "formula": "CH4N", "smiles": "C[NH]", "spin": "doublet", "⟨S²⟩_in_ωB97M-V": 0.754}], "run_times": ["search over shapes, conformers and spins, with the learned potential OrbMol-v2, 3 runs (2 to 8 atoms): 10 to 24 s each on 4 vCPUs (AMD EPYC).", "PBE0-D3(BJ) relaxations and vibrations, in the DFT code, 3 runs (2 to 8 atoms): 12 to 117 s each on 4 vCPUs (AMD EPYC).", "single points in four functionals, with PBE0's charges and bond orders, in the DFT code, 3 runs (2 to 8 atoms): 10 to 50 s each on 4 vCPUs (AMD EPYC).", "PBE0 single points without and with spin–orbit coupling, in the DFT code, 3 runs (2 to 8 atoms): 4 to 8 s each on 4 vCPUs (AMD EPYC).", "CCSD(T) in a triple-zeta basis, and MP2 in a quadruple-zeta one, in the DFT code (8 atoms): 15 s on 8 vCPUs (AMD EPYC).", "CCSD(T) in a triple-zeta basis, and MP2 in a quadruple-zeta one, in the DFT code, 2 runs (2 to 6 atoms): 5 to 11 s each on 4 vCPUs (AMD EPYC).", "PBE0-D3(BJ) single points of the two unrelaxed fragments, in the DFT code (2 atoms): 7 s on 4 vCPUs (AMD EPYC)."]}